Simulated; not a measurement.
{"material": "ZnS with Cd on 8.33% of the cation sites, stress-free", "series": ["Wurtzites with 4 Cd on cation sites, in a cell of 48 formula units, stress-free: the host changes", "ZnS with 4 X on cation sites, in a cell of 48 formula units, stress-free: the element X changes", "ZnS with n Cd on cation sites, in a cell of 48 formula units, stress-free: the number n changes"], "method": "Plane-wave PAW DFT in our DFT code, with static nuclei, in a neutral periodic cell of 48 formula units, Zn44Cd4S48. Structures were searched with the learned potential PET-MAD, which also proposed the steps, and relaxed on r²SCAN+rVV10's forces at the k-point (¼, ¼, ¼). Values in r²SCAN, PBEsol and LDA are each relaxed again in that functional, on its own lattice, and HSE06's are single points on the r²SCAN+rVV10 structures. Energies, gaps and charges are taken on four k-points that include Γ, after a search for lower electronic states, which also tries spin in the main method, and in the others if the gap is narrow. A gap is between the last filled and the first empty level there, a defect's included. The smooth cutoff is centred at 570 eV, or 510 eV in HSE06. The cell's size and c/a are free, and it keeps its hexagonal shape. The cations are in one fixed quasi-random arrangement. Coordinations are Hoppe's effective ones, with their weighted bond lengths. The dopants' and vacancies' sites aren't searched again in the reversed state, so it can differ in energy. Uniform reversal is a climbing elastic band on which the columns of atoms along c are held in step. The atoms are otherwise free. A barrier is its top over the starting state. That top wasn't tested for a second unstable direction, so a lower way may lie beside it. The polarisation is half the charge that a reversal moves along c, by Berry phases. Those phases, and the images' and the reversed state's energies, are at (¼, ¼, ¼). The steepest slope is the field along c at which the band's own path would run downhill throughout. Nothing is relaxed in a field, so it only estimates the intrinsic coercive field. Real films switch by nuclei and moving walls, at lower fields. The free path holds no atoms, and its barrier depends on the cell's size. It was searched with PET-MAD, on which its way between the saddles rests. The other methods have only the saddle that is highest in the main one.", "known_errors": ["The checks against measurements give mean differences, for r²SCAN+rVV10 unless another method is named. Our marks were set beforehand. A value's is in brackets, and changes between compositions or stresses have to be within 50% of their size, with 80% going the right way.", "The polarisation, against the remanent one of AlScN, AlBN, AlYN, AlGdN, GaScN and ZnMgO films: 7% off on 15 values (mark 10%); the changes are 37% off; 6 of 6 go the right way. This met our marks.", "The steepest slope of a uniform reversal's energy against its polarisation, in stress-free cells, against alloy films' coercive fields: 4.0 times as large on 9 values (mark 50%). This missed our marks. In clamped AlScN it's 6 times. Films switch by nuclei and moving walls.", "That slope's relative changes, against those of coercive fields: the changes are 39% off; 12 of 14 go the right way. This met our marks.", "Barriers have no measured values. Other dopants weren't checked, nor the effects of vacancies.", "VASP's r²SCAN+rVV10 differs by 1% on 6 barriers (of 228 meV per formula unit on average).", "In undoped crystals, on 24 barriers (of 409 meV per formula unit on average), the differences from the RPA are 3% for r²SCAN+rVV10, 4% for r²SCAN, 8% for PBEsol, 4% for LDA and 2% for HSE06.", "The free path is searched twice, the second time harder, and the lower sound one is kept. ", "Our DFT code warns that the Berry phases' mesh is coarse, but 2×2×4 k-points changed 7 polarisations by 0.2% at most.", "Another quasi-random arrangement of the dopants changed 12 uniform barriers by 4% on average, and 19 meV per formula unit at most."], "starting_state": {"r²SCAN+rVV10": {"a_A": 3.819, "c_A": 6.267, "c_over_a": 1.641, "mean_u": 0.3742, "least_and_most_buckling_of_a_column_A": [0.71, 0.82], "volume_per_cation_site_A3": 39.58, "by_element": {"Zn": {"coordination": 4.0, "bond_A": 2.33, "bader_charge_e": 0.97}, "Cd": {"coordination": 4.0, "bond_A": 2.498, "bader_charge_e": 0.93}, "S": {"coordination": 4.0, "bond_A": 2.339, "bader_charge_e": -0.97}}}, "gap_eV": {"r²SCAN+rVV10": 2.62, "HSE06": 3.33}}, "uniform_reversal": {"by the layered hexagonal structure": {"motion": "Each buckled layer flattens, and buckles the other way.", "barrier_meV_per_formula_unit": {"r²SCAN+rVV10": 333.6, "r²SCAN": 332.5, "PBEsol": 327.2, "LDA": 346.6, "HSE06": 323.2}, "polarisation_uC_per_cm2": {"r²SCAN+rVV10": 63.1, "r²SCAN": 62.5, "PBEsol": 63.4, "LDA": 65.0}, "steepest_slope_as_a_field_there_and_back_MV_per_cm": {"r²SCAN+rVV10": [33.0, 33.1], "r²SCAN": [30.2, 30.3], "PBEsol": [38.0, 38.0]}, "reversed_state's_energy_meV_per_formula_unit": {"r²SCAN+rVV10": 0.0, "r²SCAN": 0.0, "PBEsol": 0.0, "LDA": 0.0}, "no_field": "In LDA the band takes another way, or is too irregular for one.", "r²SCAN+rVV10": {"anions'_mean_travel_against_the_cations_A": 1.576, "effective_charge_of_an_anion_over_that_travel_e": -1.98, "images": {"charge_switched_uC_per_cm2": [0.0, 2.3, 7.0, 16.9, 30.7, 46.7, 63.2, 79.8, 95.4, 109.4, 119.2, 123.9, 126.2], "energy_meV_per_formula_unit": [0.0, 13.8, 52.5, 124.3, 220.8, 303.1, 333.7, 302.7, 221.8, 123.7, 52.6, 13.6, 0.0], "largest_force_left_eV_per_A": 0.04}}, "top": {"r²SCAN+rVV10": {"a_A": 3.971, "c_A": 5.823, "c_over_a": 1.466, "mean_u": 0.5, "least_and_most_buckling_of_a_column_A": [0.0, 0.0], "volume_per_cation_site_A3": 39.77, "by_element": {"Zn": {"coordination": 3.3, "bond_A": 2.303, "bader_charge_e": 1.0}, "Cd": {"coordination": 4.2, "bond_A": 2.545, "bader_charge_e": 0.98}, "S": {"coordination": 3.4, "bond_A": 2.319, "bader_charge_e": -1.0}}}, "gap_eV": {"r²SCAN+rVV10": 1.86, "HSE06": 2.57}}}}, "lowest_free_path_found": {"search": "PET-MAD relaxed 10 paths, towards 1 reversed state. The one that was kept, by its r²SCAN+rVV10 top, began as the route by the layered hexagonal structure, taken by single columns. It has 22 high summits in PET-MAD, of which r²SCAN+rVV10 refined 2.", "barrier_meV_per_formula_unit": {"r²SCAN+rVV10": 84.0, "r²SCAN": 77.0, "PBEsol": 76.9, "LDA": 86.0, "HSE06": 70.1}, "r²SCAN+rVV10": {"barrier_eV_per_cell": 4.03, "barrier_over_the_lowest_uniform_one": 0.25, "columns_at_the_top": {"under a fifth of the way": 8, "on their way": 1, "over four fifths of the way": 15}}, "top": {"r²SCAN+rVV10": {"a_A": 3.848, "c_A": 6.324, "c_over_a": 1.644, "mean_u": 0.5383, "least_and_most_buckling_of_a_column_A": [-0.83, 0.83], "volume_per_cation_site_A3": 40.54, "by_element": {"Zn": {"coordination": 4.0, "bond_A": 2.329, "bader_charge_e": 0.98}, "Cd": {"coordination": 4.0, "bond_A": 2.502, "bader_charge_e": 0.94}, "S": {"coordination": 3.9, "bond_A": 2.339, "bader_charge_e": -0.97}}}, "gap_eV": {"r²SCAN+rVV10": 2.63, "HSE06": 3.33}}}, "changes": {"from": "ZnS, stress-free", "the barrier to uniform reversal by the layered hexagonal structure, in meV per formula unit": {"r²SCAN+rVV10": -16.1, "r²SCAN": -16.4, "PBEsol": -14.0, "LDA": -15.0, "HSE06": -11.9, "methods_agree_on_the_sign": "yes"}, "the barrier on the lowest free path found, in meV per formula unit": {"r²SCAN+rVV10": -3.8, "r²SCAN": -3.9, "PBEsol": -4.0, "LDA": -4.1, "HSE06": -3.6, "methods_agree_on_the_sign": "yes"}, "the polarisation that reverses by the layered hexagonal structure, in μC/cm²": {"r²SCAN+rVV10": -1.1, "r²SCAN": -1.0, "PBEsol": -1.0, "LDA": -1.1, "methods_agree_on_the_sign": "yes"}}, "r²SCAN+rVV10_structure_at_the_top_by_the_layered_hexagonal_structure": {"cell_A": [[11.914, 0.0, 0.0], [0.0, 13.757, 0.0], [0.0, 0.0, 11.646]], "fractional_positions": {"Zn": "0.0041 0.9995 0.9764; 0.1703 0.2517 0.9765; 0.0017 0.1679 0.2050; 0.1641 0.4190 0.2322; 0.9916 0.0019 0.4598; 0.1584 0.2486 0.4615; 0.9995 0.1678 0.7337; 0.1622 0.4144 0.7050; 0.0039 0.4982 0.9553; 0.1709 0.7505 0.9669; 0.0044 0.6635 0.2020; 0.1656 0.9151 0.2299; 0.9912 0.5003 0.4818; 0.1574 0.7485 0.4693; 0.9983 0.6687 0.7349; 0.1621 0.9172 0.7074; 0.3330 0.9993 0.9681; 0.4964 0.2483 0.9502; 0.3331 0.1684 0.2297; 0.4971 0.4104 0.2199; 0.5085 0.2478 0.4877; 0.3273 0.1627 0.7084; 0.3322 0.5011 0.9645; 0.4969 0.7521 0.9863; 0.3290 0.6659 0.2331; 0.4994 0.9235 0.2317; 0.5069 0.7507 0.4519; 0.3322 0.6738 0.7039; 0.5008 0.9137 0.7058; 0.6636 0.9981 0.9584; 0.8339 0.2493 0.9779; 0.6639 0.1657 0.2021; 0.8363 0.4132 0.2028; 0.6758 0.0017 0.4792; 0.8330 0.2484 0.4571; 0.6730 0.1625 0.7331; 0.8359 0.4139 0.7342; 0.6653 0.5006 0.9632; 0.8338 0.7505 0.9823; 0.8338 0.9223 0.2040; 0.6747 0.4996 0.4737; 0.8363 0.7501 0.4529; 0.6697 0.6737 0.7219; 0.8377 0.9160 0.7336", "Cd": "0.3322 0.0016 0.4693; 0.5007 0.4180 0.7170; 0.3336 0.5008 0.4730; 0.6680 0.6634 0.2166", "S": "0.0016 0.0025 0.2135; 0.1668 0.2514 0.2156; 0.9971 0.1648 0.4713; 0.1519 0.4131 0.4641; 0.0001 0.0022 0.7227; 0.1658 0.2504 0.7224; 0.0013 0.1675 0.9674; 0.1687 0.4170 0.9731; 0.9981 0.4999 0.2148; 0.1661 0.7492 0.2143; 0.9972 0.6633 0.4716; 0.1516 0.9128 0.4642; 0.9996 0.5006 0.7222; 0.1644 0.7523 0.7219; 0.0006 0.6666 0.9653; 0.1685 0.9162 0.9731; 0.3309 0.0020 0.2229; 0.4986 0.2470 0.2171; 0.3328 0.1818 0.4701; 0.5140 0.4124 0.4723; 0.3315 0.9964 0.7145; 0.5007 0.2359 0.7207; 0.3324 0.1644 0.9680; 0.4977 0.4155 0.9645; 0.3343 0.4995 0.2230; 0.4890 0.7574 0.2182; 0.3328 0.6817 0.4693; 0.5143 0.9145 0.4723; 0.3198 0.5074 0.7149; 0.5011 0.7490 0.7200; 0.3348 0.6656 0.9678; 0.4977 0.9168 0.9651; 0.6665 0.0003 0.2133; 0.8338 0.2470 0.2185; 0.6693 0.1642 0.4646; 0.8332 0.4132 0.4688; 0.6689 0.9971 0.7244; 0.8335 0.2495 0.7166; 0.6664 0.1668 0.9706; 0.8348 0.4159 0.9682; 0.6656 0.4854 0.2098; 0.8467 0.7568 0.2195; 0.6698 0.6648 0.4657; 0.8335 0.9146 0.4684; 0.6797 0.5085 0.7270; 0.8353 0.7525 0.7157; 0.6660 0.6691 0.9727; 0.8343 0.9175 0.9691"}}, "run_times": ["one route's r²SCAN+rVV10 relaxations and elastic bands in our DFT code, with starts and steps from PET-MAD (96 atoms): 1,557 s on 8 vCPUs (AMD EPYC 9755).", "a search for paths with PET-MAD, and its r²SCAN+rVV10 saddles in our DFT code, 2 runs (96 atoms): 2,633 to 3,729 s each on 16 vCPUs (AMD EPYC 9755, Intel Xeon 6975P-C).", "r²SCAN+rVV10 single points in our DFT code, with a search for lower electronic states and Bader charges (96 atoms): 1,017 s on 8 vCPUs (AMD EPYC 9755).", "the phases, bands and saddle relaxed again in r²SCAN, in our DFT code, with steps from PET-MAD (96 atoms): 1,501 s on 8 vCPUs (AMD EPYC 9755).", "r²SCAN single points in our DFT code, with a search for lower electronic states (96 atoms): 195 s on 8 vCPUs (AMD EPYC 9755).", "the phases, bands and saddle relaxed again in PBEsol, in our DFT code, with steps from PET-MAD (96 atoms): 732 s on 8 vCPUs (AMD EPYC 9755).", "PBEsol single points in our DFT code, with a search for lower electronic states (96 atoms): 134 s on 8 vCPUs (AMD EPYC 9755).", "the phases, bands and saddle relaxed again in LDA, in our DFT code, with steps from PET-MAD (96 atoms): 1,106 s on 8 vCPUs (AMD EPYC 9755).", "LDA single points in our DFT code, with a search for lower electronic states (96 atoms): 172 s on 8 vCPUs (AMD EPYC 9755).", "HSE06 single points in our DFT code, with a search for lower electronic states (96 atoms): 48 s on one H100.", "r²SCAN+rVV10 single points in our DFT code, with a search for lower electronic states and Berry phases (96 atoms): 320 s on 8 vCPUs (AMD EPYC 9755).", "r²SCAN single points in our DFT code, with a search for lower electronic states and Berry phases (96 atoms): 332 s on 8 vCPUs (AMD EPYC 9755).", "PBEsol single points in our DFT code, with a search for lower electronic states and Berry phases (96 atoms): 231 s on 8 vCPUs (AMD EPYC 9755).", "LDA single points in our DFT code, with a search for lower electronic states and Berry phases (96 atoms): 195 s on 8 vCPUs (AMD EPYC 9755)."]}